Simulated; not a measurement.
{"formula": "HfCoNiPt", "space_group": "Pmmm", "property": "magnetic ground state among collinear orders", "method": {"name": "r²SCAN", "program": "dft", "known_error": "On metals of V to Ni other than oxides and halides in our tests, it told rightly whether a magnet has a net moment or is an antiferromagnet in 82 of 96, made strong magnets' net moments 14% too large on average, and gave moments to 13 of 22 that have no magnetic order. Its competing phases and elements may have used any of our builds. Put on one zero, their energies agreed within 0.13 meV per atom in nine of ten, but about one magnetic run in fifty ended in another state."}, "notes": ["The moments are spins alone, and a site's is that within a sphere whose radius is about 0.4 of its atom's shortest bond.", "The values with spin–orbit coupling rest on a further run, with no atom moved and the spins started along c. All the others leave it out.", "Moments that are too large can reverse the polarisation's sign, as they do in iron.", "r²SCAN puts the magnetic metals Cr, Fe and Co too low in energy beside many of their compounds, so one that has been made can seem unstable, most of all where that element is among its competing phases.", "In our tests r²SCAN made most magnetic metals' net moments too large, a few by over half. A weak moment can be several times too large, and even a large one may not be real."], "caution": "Some of these results are doubtful; see the notes after them.", "structure": {"cell": {"a": 3.726, "b": 3.802, "c": 3.907}, "sites": [["Hf", "1a", 0, 0, 0], ["Co", "1f", 0.5, 0.5, 0], ["Ni", "1d", 0.5, 0, 0.5], ["Pt", "1g", 0, 0.5, 0.5]], "relaxed_in": "r²SCAN", "starting_structure": "a calculated one from the Alexandria database"}, "values": {"magnetic_order": "ferromagnetic", "kind_of_order_is_decided_in_this_method": true, "net_moment_μB_per_formula_unit": 0.87, "magnetisation_T": 0.18, "site_moments_μB": {"Hf": -0.15, "Co": 1.07, "Ni": 0.22, "Pt": 0.05}, "spin_polarisation_at_fermi_level_percent": -86, "with_spin_orbit": {"sizes_of_spin_moments_μB": {"Hf": 0.15, "Co": 1.07, "Ni": 0.22}, "net_spin_moment_μB_per_formula_unit": 0.88}, "without_it_on_the_same_k_points": {"sizes_of_spin_moments_μB": {"Hf": 0.15, "Co": 1.06, "Ni": 0.21}, "net_spin_moment_μB_per_formula_unit": 0.87}, "list_of_orders": [{"order": "parallel spins", "energy_meV_per_magnetic_atom": 0}, {"order": "spins opposed in none of the Co–Co pairs at 3.72 Å, none at 3.80 Å and all at 3.91 Å (1.3 μB on Co)", "energy_meV_per_magnetic_atom": 12.1}, {"order": "spins opposed in none of the Co–Co pairs at 3.72 Å, half at 3.80 Å and all at 3.91 Å (1.3 μB on Co)", "energy_meV_per_magnetic_atom": 42}, {"order": "spins opposed in none of the Co–Co pairs at 3.72 Å, all at 3.80 Å and all at 3.91 Å (1.3 μB on Co)", "energy_meV_per_magnetic_atom": 60}, {"order": "spins opposed in all of the Co–Co pairs at 3.72 Å, none at 3.80 Å and all at 3.91 Å", "energy_meV_per_magnetic_atom": 82}]}, "ground_state": {"method": "r²SCAN", "program": "dft", "energy_above_hull_meV_per_atom": 66}, "notes_on_the_results": {"notes": ["By their coarse meshes of k-points, the list's energies can be several meV off.", "The polarisation is averaged over about 0.1 eV, and is negative since it favours the minority spin.", "This is the lowest state found from ten collinear starts. The list's distances and energies, per Co, are from rougher runs with fewer k-points, on the structure relaxed from parallel spins. With the two compared states relaxed and with the full k-points, the best other state lies 10.2 meV per Co higher. The list leaves out further states, from +85 up."]}}